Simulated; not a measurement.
{"formula": "CuAuSb", "space_group": "P4/nmm", "property": "Mössbauer parameters", "of": {"nucleus": "197Au"}, "method": {"name": "r²SCAN", "program": "dft", "known_error": "Those of linear gold(I) were 11 to 38% too small, and those of square-planar gold(III) up to 1.9 mm/s off, most of all where the measured one is near zero."}, "notes": ["Spin–orbit coupling is left out, which can move the gradients at and beside Au and Sb. In our tests it moved some heavy elements' by next to nothing, and Bi's in Bi₂Se₃ by over half."], "values": {"sites": {"Au": {"isomer_shift_mm_per_s": null, "quadrupole_splitting_mm_per_s": -0.41, "Vzz_1e21_V_per_m2": -3.84, "asymmetry": 0, "Vzz_axis": "along c (towards a neighbouring Sb)"}}}, "structure": {"origin_choice": 2, "cell": {"a": 4.206, "c": 6.33}, "sites": [["Cu", "2a", 0.75, 0.25, 0], ["Au", "2c", 0.25, 0.25, 0.2673], ["Sb", "2c", 0.25, 0.25, 0.7099]], "relaxed_in": "r²SCAN", "starting_structure": "a calculated one from the Alexandria database"}, "ground_state": {"method": "r²SCAN", "program": "dft", "energy_above_hull_meV_per_atom": 70, "magnetic_order": "none"}, "notes_on_the_results": {"notes": ["The parameters are for atoms at rest. Velocities are for the γ ray of 77.3 keV. The splitting has the sign of eQVzz, for the ground level's tabulated quadrupole moment Q of +547 mb (Stone, IAEA, INDC(NDS)-0833, 2021).", "At Au the isomer shift comes out as +1.95 mm/s.", "By Löwdin's projections in the DFT code, Au's d orbitals hold 9.70 electrons, and dxy + dx²−y² − (dxz + dyz)/2 − dz² is −0.01, with z along the axis of Vzz. These counts move charge from anions to cations, so they compare only between sites with like neighbours, and to about 0.03 electron. A positive imbalance makes Vzz more positive, but uneven p orbitals, which aren't counted, often outweigh it.", "The isomer shift is against a source in Pt, from the density at the nucleus by a straight line that is fitted to the measured shifts of 12 sites. It misses those by nearly a fifth of their range, so the shift isn't given as a value."]}, "run_times": {"this_property": ["r²SCAN single point with electric field gradients (6 atoms, 3,528 k-points): 71 s on 4 vCPUs (Intel Xeon).", "r²SCAN single point with electric field gradients on a coarser k-mesh as a check (6 atoms, 1,620 k-points): 48 s on 4 vCPUs (Intel Xeon).", "r²SCAN single point (6 atoms, 810 k-points): 21 s on 4 vCPUs (AMD EPYC).", "Together these used 9.3 vCPU-minutes."]}}